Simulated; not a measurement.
{"formula": "Cu2CoF8", "space_group": "P-1", "property": "magnetic ordering temperature, exchange couplings and magnons", "method": {"name": "r²SCAN+U+rVV10 (U = 3 eV on Cu and 2.3 eV on Co) fit to collinear orders' energies, with a classical Monte Carlo", "program": "The DFT code and UppASD 6.0.2", "known_error": "On oxides and fluorides with a U it was mostly too low, and came within a quarter of the measured ordering temperature for 7 of 9 in our first test but only 1 of 11 in a second, where it gave 0.1 to 2 times the measured one, and it was far too high for a ferromagnetic iodide."}, "notes": ["These values belong to the calculated collinear order, which may well not be the real one, and another order would have others.", "The couplings are from the energies of collinear orders, with the relaxed crystal held. 23 runs were made, in cells of up to 44 atoms. The k-meshes have 40 to 80 points.", "The Curie–Weiss temperature is much rougher than an ordering temperature, and can have the wrong sign where couplings compete.", "With a U the couplings and magnons may still be too strong. Classical spins order too low, which can hide that in the temperature.", "The remaining notes are on the crystal's structure and ground state.", "In our tests on five chlorides and bromides, the gap in r²SCAN with a U was up to 1.5 eV too narrow. We have tested no fluoride, whose gap may be several eV too narrow.", "r²SCAN+U+rVV10 can choose the wrong magnetic order, or give one to a crystal that really has none.", "Where Cu is beyond divalent, the gap and the moments can be false: r²SCAN with a U gave both to LaCuO₃, whose films are paramagnetic metals (Wang et al., arXiv:2504.07369, 2025).", "With a U, an order of the d orbitals can distort a crystal far more than it really does."], "caution": "Some of these results are doubtful; see the notes after them.", "values": {"neel_temperature_K": null}, "structure": {"cell": {"a": 4.779, "b": 5.129, "c": 5.431, "alpha": 88.77, "beta": 76.53, "gamma": 84.52}, "sites": [["Cu", "2i", 0.4785, 0.2718, 0.3606], ["Co", "1a", 0, 0, 0], ["F", "2i", 0.2214, 0.1425, 0.1885], ["F", "2i", 0.2467, 0.6782, 0.9608], ["F", "2i", 0.2719, 0.605, 0.4573], ["F", "2i", 0.2866, 0.0774, 0.6806]], "relaxed_in": "r²SCAN+U+rVV10 (U = 3 eV on Cu and 2.3 eV on Co)", "starting_structure": "a calculated one from the Alexandria database"}, "ground_state": {"method": "r²SCAN+U+rVV10", "program": "dft", "energy_above_hull_meV_per_atom": 84, "magnetic_order": "antiferromagnetic"}, "notes_on_the_results": {"notes": ["Without a U, this fit gave KCuF₃ five times its measured temperature, so with spins on Cu none of the figures below is given as a value.", "They are fitted to E = −Σ J e·e over pairs of unit vectors, so a positive J favours parallel spins. There are 16 couplings, out to 5.1 Å, which take in those of longer bonds. Of the couplings, 11 are too small to tell from none, and taken as none. The fit misses the energies by 2.1 meV per spin, where those energies span 120 meV per spin. With only 7 of the couplings it misses by 2.8, so the others may be standing in for something else, and the results are rough. The spins are Cu 1.5 and Co 4.0 μB, by the orders' net moments.", "The chief couplings in meV, each with the first atom's number of such neighbours and how their spins lie: Cu–Cu +12.0 (1 at 2.86 Å, opposed), +68.8 (1 at 3.16 Å, parallel), −2.4 (2 at 5.13 Å, opposed); Cu–Co +10.2 (1 at 3.03 Å, parallel), −40.2 (1 at 3.72 Å, opposed).", "All of one atom's couplings add up to: Cu +112, Co +101 meV. In such a sum each counts as positive where it favours this order. In the model, parallel spins lie 49 meV per spin above this order, with the structure held.", "Cooled in UppASD, the model ends in another collinear order, 4.8 meV per spin below this order. That gain is 8.1% of the cooled state's energy. In that state the Cu–Cu pairs at 2.86 Å that are opposed in this order have a mean cosine of +1.00, and the Cu–Cu pairs at 5.13 Å that are opposed in this order have a mean cosine of +1.00.", "In a classical Monte Carlo (UppASD) the cooled state orders at 201 K, against 459 K in mean field. That state isn't the collinear order that was calculated. The Curie–Weiss temperature is −71 K for these classical spins.", "With the same couplings, quantum spins that all had one S would have mean-field and Curie–Weiss temperatures (S + 1)/S times as large as these classical ones. But the model's moments differ in size, and if the real spins do too, no such factor holds.", "The remaining notes are on the crystal's structure and ground state.", "The crystal's relaxation began in space group C2/m with 11 atoms in the primitive cell, and didn't keep that symmetry."]}, "run_times": {"this_property": ["r²SCAN+U+rVV10 single point, 23 runs (spin-polarised): from 14 s (22 atoms, 80 k-points) to 66 s (44 atoms, 40 k-points) on 16 vCPUs, summing to 15 min.", "UppASD, classical Heisenberg Monte Carlo temperature scan with the model's ground state (6 spins and 16 couplings per cell, supercells of some thousands of spins): 31 s on 16 vCPUs (AMD EPYC).", "Together these used 4.1 vCPU-hours."]}}